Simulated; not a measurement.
{"formula": "La3Ge5", "space_group": "Cmcm", "property": "plasma frequency and Fermi velocity", "method": {"name": "r²SCAN", "program": "The DFT code and BoltzTraP2 26.3.1", "known_error": "In our tests on 28 metals, its plasma frequencies missed the measured ones by 13% in the median and were mostly too high, most of all in the magnets Fe and FeSn, at 1.7 and 2.6 times the measured."}, "notes": ["BoltzTraP2 interpolated the bands from 660 irreducible k-points. The sums over the Fermi surface are at 300 K, without spin–orbit coupling. The plasma frequency is Drude's, unscreened. All electrons are taken to have one mean free path λ, which isn't calculated. Correlations that make electrons heavier are left out."], "caution": "The crystal's structure or ground state is in some doubt; see the notes after the results.", "values": {"plasma_frequency_eV": 2.79, "rms_fermi_velocity_1e5_m_per_s": 3.28, "resistivity_times_mean_free_path_1e-16_ohm_m2": 22.5, "lowest_plasma_frequency_eV": 2.45, "highest_plasma_frequency_eV": 3.13, "resistivity_times_mean_free_path_along_best_axis_1e-16_ohm_m2": 18.2, "resistivity_times_mean_free_path_along_worst_axis_1e-16_ohm_m2": 28.5}, "structure": {"cell": {"a": 9.792, "b": 7.97, "c": 9.816}, "sites": [["La", "4c", 0, 0.1505, 0.25], ["La", "8e", 0.2938, 0, 0], ["Ge", "4c", 0, 0.5516, 0.25], ["Ge", "8f", 0, 0.1903, 0.5582], ["Ge", "8g", 0.1933, 0.7859, 0.25]], "relaxed_in": "r²SCAN", "starting_structure": "a calculated one from the Open Quantum Materials Database"}, "ground_state": {"method": "r²SCAN", "program": "dft", "energy_above_hull_meV_per_atom": 50, "magnetic_order": "none"}, "notes_on_the_results": {"notes": ["The plasma frequency is 3.13 eV along c, 2.73 along a and 2.45 along b, with a root mean square of 2.79. On their own k-mesh, these sums have 0.66 states per eV and atom at the Fermi level.", "The resistivity times λ is 18.2 × 10⁻¹⁶ Ω m² along c, 23.1 along a and 28.5 along b, with a harmonic mean of 22.5.", "The remaining notes are on the crystal's structure and ground state.", "The crystal lies 50 meV per atom above another structure of this formula, one from the Materials Project in space group Fdd2."]}, "run_times": {"this_property": ["r²SCAN single point with band energies, 7 runs (16 atoms, 144 k-points): from 25 s (bands at 42 k-points) to 84 s (bands at 320 k-points) on 16 vCPUs, summing to 6.2 min.", "BoltzTraP2, band interpolation and Boltzmann transport, 4 runs (16 atoms, 8 bands): from 3 s (42 irreducible k-points) to 5 s (660 irreducible k-points) on 4 vCPUs (AMD EPYC), summing to 14 s.", "Together these used 99 vCPU-minutes."]}}